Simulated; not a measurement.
{"film": "Mo", "face": "Mo(321)", "precursor": "Mo(CH2CHCH2)Cp(CO)2", "co_reactants": ["NH3"], "abbreviations": {"CpH": "cyclopentadiene, C5H6", "Cp": "cyclopentadienyl, C5H5"}, "about": "A calculated cycle of thermal atomic layer deposition (ALD), in growth on one face of the film itself, so it says nothing of nucleation on another material. Its values are calculated, and use a measurement only where they say so. The precursor and the process may never have been tried, and volatility wasn't calculated. * marks an adsorbed species, (g) a gas and (s) a solid. Formulas show which atoms are joined, and no multiple bonds.", "caveat": "In rev-vdW-DF2's tests of this slab with Cl, CO and an adatom, a finer k-mesh than the energies' moved an energy of adsorption by up to 0.02 eV (0.9%), a wider cell (where the site was the same) by 0.010 eV (0.5%), and more held layers by 0.007 eV (0.4%), where the percentages are of those energies' mean size.", "series": ["Thermal ALD on Mo(321) with NH3, in which the metal's precursor changes", "Thermal ALD on Mo(321) from Mo(CH2CHCH2)Cp(CO)2, in which the co-reactant changes", "Thermal ALD from Mo(CH2CHCH2)Cp(CO)2 and NH3, in which the film or its face changes"], "conditions": "Mo(CH2CHCH2)Cp(CO)2 at 10 Pa for 2 s, then NH3 at 100 Pa for 10 s, each followed by 5 s in vacuum.", "method": {"slab": "The slab was cut from the crystal at rev-vdW-DF2's lattice (a = 3.149 Å), and is 8.2 Å thick, with its lowest 45% of atoms held. It has narrow (110) terraces, between close-packed steps.", "dft": "Plane-wave PAW DFT in our DFT code. Each adsorbed fragment and each step was calculated alone on a slab about 11 to 14 Å wide. Learned potentials proposed poses and paths, and rev-vdW-DF2 gave the structures and the adsorbates' harmonic vibrations. r²SCAN+rVV10, optB88-vdW and RPBE are single points on those. optB88-vdW is close kin to rev-vdW-DF2, so their agreement shows little. RPBE has no dispersion, and can leave a molecule unbound on those structures, which acts as a false barrier to its landing, so its kinetics means little for bulky precursors.", "network": "The steps were listed by rule: the loss of each ligand, the scissions of small fragments, chosen transfers of H and of ligands, and the ways to volatile products. A step outside that list may be faster. A metal complex or silane that any of our cycles doses is taken only in the pose in which it lands, even where a step makes it on the face. Some have a form that is lower by 0.2 to about 2 eV, so such a step can be far too slow. A larger ligand breaks down only by the one or two routes that a rough search with the learned potential PET-MAD found easiest, and takes H in one order. That choice matters: for one Ru precursor, adding other cycles' carbon fragments cut the growth 7 to 600 times, and the precursor's own deposition thousands of times.", "rates": "Harmonic transition-state theory, on the adsorbates' own modes less a saddle's lowest, with those under 50 cm⁻¹ raised to that, and ideal gases with their full entropy. There's no tunnelling, and equivalent paths count once. Diffusion and a molecule's landing in its adsorbed state are assumed to have no barrier. An atom joins or leaves a solid, with no barrier, as a bare adatom. On a flat face a lone one usually lies well above the solid, so the last ligand may leave more easily at a real step or island. A metal atom can also do so with one of the face's O, as at a kink, and in a further run with one halogen. Either can give etching, which may or may not be real. Where DFT's layers of a compound film's own elements, or of Al or Zn, gather into islands, atoms also pass straight between those and the solids, which can speed etching as well as growth, though a step's values are a lone adatom's. Other atoms first have to leave theirs.", "simulation": "Our own mean-field rate equations, with 15 sites a nm² and nothing fitted to measurements, ran from the clean face for up to 100 cycles. Residues can go on building up for thousands, so even a growth that isn't marked as still changing may later fall, or stop. By-products never return, one with a metal, Si or B but no C or H leaves no faster than its vapour pressure in that functional allows (where it isn't also a reactant, and the calculated solids and 100 Pa of O2 can make it up; RPBE's is often many powers of ten above the others', and can give false etching), and the face keeps its structure. In a cycle, residues stay on top and block the face, and a solid that their chemical potentials favour is only noted. The precursor was also run by itself, on the steps that all its cycles on this face share, and once more with its metal's carbides, nitrides, oxides and phosphides free to grow and one atomic layer of the film within reach. Any carbon of its own can also become graphite, with no barrier, in a third such run, and in no other. In those three its own O, and its N except on a nitride, are crowded as its other fragments are. No other solid has a surface of its own, so the model can miss the growth of an oxide that ends a real window. The cycles ended sooner only where they repeated exactly, or were very slow to integrate. Any others are marked as still changing if their deposit varied by over 5% plus 0.005 atoms a nm² in the last 30, unless they swing. A swing's mean can depend on the time steps. Bare foreign adatoms that are under 1e-20 a site name no solid, unless the face also holds islands of them, or bare carbon chains.", "crowding": "A fragment's binding weakens as in DFT's layers of it, or of one with the same two or more atoms other than H, and steeply beyond the densest, which a small cell can make too sharp for a large ligand. Any other, and NH3, is raised by the layer's spreading pressure times its van der Waals footprint, and if it's volatile by at most its binding. Any attraction in DFT's layers is left out, unless single atoms gather into islands. A gas with a calculated vapour pressure counts as volatile above 1e-4 Pa, a sharp switch that can itself start or stop the growth. Only this cycle's own layers lend their curves, so another cycle on this face may crowd the same fragment differently. A molecule that may lie on top of the layer takes almost no room, so one that evaporates slowly can pile up past a layer. A metal complex's saddle is raised as its reactants are, and any other by the mean of its two sides. There are no hydrogen bonds between unlike species, so NH3 and H2O are hindered too much. In 5678 of our rev-vdW-DF2 calculations of a fragment or a saddle in a layer of another, made after this rule was chosen, the mean rise was 0.52 eV, and 0.80 eV by this rule, whose mean error was 0.50 eV (77% of the rises' mean size). 40% of those layers were of O, CO, Cl or F, and 75% on pure metals. A full layer can jam, since a step's products need their whole size in it, which can give a false lack of growth. Growth can be very sensitive to those sizes: making one residue 7% smaller cut one cycle's a hundredfold, and giving fragments that differ only in H their own sizes, in place of one, moved some onsets by over 200 K, in several functionals alike. The model also assumes that H crowds only H, that bare metal atoms crowd only each other, that a co-reactant's own O, N, halogen, Si, B, Al or Zn species crowd only each other (but for O beside a halide or oxide precursor), and that all the rest crowd each other. In DFT's layers those groups do crowd each other. The assumption stands in for a real layer's defects and for reactions on top of it, so the groups' amounts can add up to more than a real face holds. One further run has a single group. Where a layer was calculated in two cells, and its lone fragment binds more strongly in the wider one than in the narrower, that gain is left out, as is any smaller repulsion."}, "checks_against_measurements": ["This model missed our pass mark against published processes (70% of each outcome right, and temperatures within 50 K, better than guessing their median and 75% in order). So did an earlier version, whose cases guided its changes. It ran at its own doses, on flat faces, and is fitted to no case, but wasn't built blind to any. Growth counted, self-limited or not, at any temperature that the paper tried, unless one foreign solid stayed favoured. The figures are rev-vdW-DF2's. Its new cases are too few for a pass. Of 6 processes that grew the metal, it grew it in 3, but all of those are just old cases with one more dose. In 6 that grew an oxide or a nitride, it grew no metal, but nothing else either. For 7 precursors, its temperatures of decomposition were a mean 219 K from the published ones (42% of the absolute temperature; +162 K with its sign), or 120 K (23%; +40 K) if their carbon can become graphite, against 85 K for guessing their median. Many of the published ones are only upper bounds, and one is disputed. On the old cases, which are no test of the changes, it grew the metal in 19 of the 24 that did (RPBE in 4, and rev-vdW-DF2 in 2 if every adsorbate crowds every other), and wrongly in 3 of the 11 that didn't. It was off by 78 K (16%; +58 K) in 18 lowest reported temperatures of growth, against 47 K for guessing, and by 267 K (50%; +255 K) in 8 of decomposition, or 126 K (24%; +37 K) with graphite, against 86 K. Temperatures outside 50 to 650 °C count as those ends, and without graphite 9 of the 15 precursors didn't decompose below 650 °C. Most of the processes that grew the metal burn the ligands of Ru, Rh or Ir, and none confirms the model's growth from a chloride, or of a silicide or an aluminide.", "Against the tabulated enthalpies of 26 whole reactions of 12 precursors (halides, carbonyls and RuO₄), for each molecule of precursor, the mean absolute error was 1.57 eV (47% of the mean size) in rev-vdW-DF2, 1.59 (47%) in r²SCAN+rVV10, 1.94 (57%) in optB88-vdW and 1.76 (52%) in RPBE. Every one was too far uphill in every method, so the methods' spread doesn't show this error. VASP repeated three of them in all but RPBE, and was a further 0.05 to 0.36 eV uphill (2% to 13% of the error). In rev-vdW-DF2, 93 differences between them of over 0.3 eV (5.1 on average) were 15% off, and 95% had the right sign. So rev-vdW-DF2 missed our pass mark (0.5 eV and 15%). For 3 that burn two precursors' ligands, the mean absolute error was 5.53 eV (8.9% of the mean size) in rev-vdW-DF2, 4.46 (7.1%) in r²SCAN+rVV10, 5.67 (9.1%) in optB88-vdW and 4.88 (7.8%) in RPBE. So rev-vdW-DF2 missed our pass mark (the same).", "Against 15 barriers of small molecules on Ru, Rh, Ir and NiAl, derived from measurements (three are those of functionals that match molecular beams, one of them RPBE), the mean absolute error was 0.41 eV (46% of the mean size) in rev-vdW-DF2, 0.50 (55%) in r²SCAN+rVV10, 0.35 (39%) in optB88-vdW and 0.16 (18%) in RPBE. On average rev-vdW-DF2 put the 7 from the gas 0.56 eV (77%) too low, the 5 splittings on the surface 0.29 eV (31%) too low and the 3 recombinations 0.28 eV (22%) too high. In rev-vdW-DF2, 29 differences between them of over 0.2 eV (0.87 on average) were 58% off, and 86% had the right sign. So rev-vdW-DF2 missed our pass mark (0.2 eV and 25%, with differences under 50% off and 85% right in sign). RPBE met it. Trends between faces are barely tested. No measured case had a halogen, a precursor or a large ligand, or was on Mo or a silicide.", "Against 9 binding energies of H, O and small molecules on Ru, Rh and Ir, derived from measurements, the mean absolute error was 0.33 eV (29% of the mean size) in rev-vdW-DF2, 0.49 (43%) in r²SCAN+rVV10, 0.33 (29%) in optB88-vdW and 0.29 (25%) in RPBE. In rev-vdW-DF2, all of them were too strong. RPBE's error is mostly that of NH₃ and two alkanes, which it binds too weakly or not at all. In rev-vdW-DF2, 7 differences between them of over 0.2 eV (0.61 on average) were 25% off, and 100% had the right sign. So rev-vdW-DF2 missed our pass mark (0.2 eV and 25%, with differences under 50% off and 85% right in sign). Trends between faces are barely tested. No measured case had a halogen, a precursor or a large ligand, or was on Mo or a compound."], "this_network": {"fragments": 80, "steps": {"with a saddle": 125, "with no saddle on their lowest proposed path": 3, "with an estimated top": 1}, "layers": 19}, "how_steps_are_given": "Each functional's list is the reaction energy and the barrier (electronic, in eV), and log10 of the rate constant per second at 200, 300 and 400 °C. All are for the bare face, and count from reactants that lie apart, so crowding changes them. A rate is the constant times each reactant's coverage, and a landing's is for one site at its dose's pressure. The bonds and the prefactor are rev-vdW-DF2's, and the prefactor goes with the electronic barrier at 300 °C. The lists of fastest steps rank only scissions, chosen transfers and desorption, and not additions or most other reverse steps, which may be faster.", "cycle": {"simulation": "rev-vdW-DF2's at 575 °C", "outcome": "self-limited growth, with solid C favoured", "its last cycle's balance for each Mo atom, to two figures, without traces but with side reactions, which an endless supply of gas can make huge": "Mo(CH2CHCH2)Cp(CO)2(g) + 72000 NH3(g) → Mo(s) + 0.99 CH2CCH2(g) + 5 HCN(g) + 2 CO(g) + 110000 H2(g) + 36000 N2(g)", "route": "One closed route along that cycle's net flows, for one unit of Mo. Others run beside it, so its net reaction needn't be the balance.", "net": {"reaction": "Mo(CH2CHCH2)Cp(CO)2(g) + 5 NH3(g) → Mo(s) + CH2CCH2(g) + 5 HCN(g) + 2 CO(g) + 8 H2(g)", "electronic energy, and free energy at 200, 300 and 400 °C with each gas at 1 bar, in eV": {"rev-vdW-DF2": [13.77, 5.03, 3.64, 2.23], "r²SCAN+rVV10": [15.16, 6.43, 5.04, 3.63], "optB88-vdW": [13.17, 4.44, 3.05, 1.64], "RPBE": [12.57, 3.83, 2.44, 1.03]}, "agreement": "The functionals agree on the sign at 300 °C, where they differ by up to 2.60 eV, or 73% of its mean size.", "by_other_methods": {"about": "Enthalpy at 298 K, partly from measurement. The gases and the solid's free atoms are in each method, in Gaussians, with rev-vdW-DF2's vibrations. The atoms condense by their elements' measured enthalpies of sublimation (CRC Handbook, 2000), and a compound forms from its elements in rev-vdW-DF2. It has no spin–orbit coupling, whose lowering of a heavy atom would put deposition further downhill. No rate or simulation uses it. Against the tabulated enthalpies of 12 reductions of gaseous halides and oxides by H₂, the mean absolute error was 0.46 eV (20% of the mean size) in ωB97M-V, 0.55 (23%) in ωB97M(2) and 0.35 (15%) in CCSD(T). So ωB97M-V missed our pass mark (0.5 eV and 15%). On the 26 reactions by which the slabs' methods were checked, the mean absolute error was 0.72 eV (21% of the mean size) in ωB97M-V, 0.85 (25%) in ωB97M(2) and 0.32 (9.4%) in CCSD(T). On the 3 that burn ligands, the mean absolute error was 1.68 eV (2.7% of the mean size) in ωB97M-V, 1.68 (2.7%) in ωB97M(2) and 0.32 (2.1%) in CCSD(T) (on the 1 that gave a value). No scored case had Rh or Ir.", "enthalpy_at_25_°C_eV": {"CCSD(T)": 10.26, "ωB97M-V": 10.54, "ωB97M(2)": 10.95}}}, "doses": [{"dose": "Mo(CH2CHCH2)Cp(CO)2", "sum": "Mo(CH2CHCH2)Cp(CO)2(g) → Mo(s) + CH2CCH2(g) + 2 CO(g) + 3 H2(g) + 2 C2* + C*", "steps": [{"step": "Mo(CH2CHCH2)Cp(CO)2(g) → Mo(CH2CHCH2)Cp(CO)2*", "rev-vdW-DF2": [-5.69, 0.0, 3.7, 3.7, 3.6], "r²SCAN+rVV10": [-6.36, 0.0, 3.7, 3.7, 3.6], "optB88-vdW": [-5.18, 0.0, 3.7, 3.7, 3.6], "RPBE": [-2.35, 0.0, 3.7, 3.7, 3.6]}, {"step": "Mo(CH2CHCH2)Cp(CO)2* → MoCp(CO)2* + CH2CHCH2*", "note": "Its top is the highest of several saddles.", "rev-vdW-DF2": [-1.09, 0.64, 6.8, 7.9, 8.7], "r²SCAN+rVV10": [-1.23, 0.64, 6.7, 7.8, 8.6], "optB88-vdW": [-1.26, 0.6, 7.2, 8.2, 8.9], "RPBE": [-1.69, 0.71, 6.0, 7.3, 8.1], "bonds_at_the_saddle": "Mo–C 2.42 Å", "log10_prefactor": 13.5}, {"step": "MoCp(CO)2* → MoCp(CO)* + CO*", "rev-vdW-DF2": [-0.33, 0.22, 10.2, 10.7, 11.0], "r²SCAN+rVV10": [-0.35, 0.21, 10.3, 10.7, 11.0], "optB88-vdW": [-0.35, 0.2, 10.4, 10.8, 11.1], "RPBE": [-0.47, 0.18, 10.6, 11.0, 11.2], "bonds_at_the_saddle": "Mo–C 2.88 Å", "log10_prefactor": 12.6}, {"step": "MoCp(CO)* → Mo(Cp)* + CO*", "rev-vdW-DF2": [0.47, 0.77, 6.1, 7.2, 8.0], "r²SCAN+rVV10": [0.53, 0.83, 5.4, 6.6, 7.5], "optB88-vdW": [0.65, 0.95, 4.2, 5.6, 6.7], "RPBE": [0.91, 1.31, 0.3, 2.4, 3.9], "bonds_at_the_saddle": "Mo–C 2.83 Å", "log10_prefactor": 13.9}, {"step": "Mo(Cp)* → Mo(cyclo[CCHCHCHCH])* + H*", "rev-vdW-DF2": [-0.52, 0.48, 9.5, 10.2, 10.7], "r²SCAN+rVV10": [-0.58, 0.54, 8.8, 9.7, 10.2], "optB88-vdW": [-0.55, 0.51, 9.2, 9.9, 10.5], "RPBE": [-0.54, 0.54, 8.9, 9.7, 10.3], "bonds_at_the_saddle": "C–H 1.61 Å", "log10_prefactor": 14.4}, {"step": "Mo(cyclo[CCHCHCHCH])* → Mo* + cyclo[CCHCHCHCH]*", "rev-vdW-DF2": [0.09, 0.52, 6.5, 7.6, 8.4], "r²SCAN+rVV10": [0.08, 0.54, 6.3, 7.5, 8.3], "optB88-vdW": [-0.08, 0.36, 8.2, 9.0, 9.6], "RPBE": [-0.39, 0.11, 10.9, 11.3, 11.5], "bonds_at_the_saddle": "Mo–C 2.69 Å", "log10_prefactor": 12.2}, {"step": "cyclo[CCHCHCHCH]* → CHCHCHCHC*", "rev-vdW-DF2": [-0.5, 1.06, 3.4, 5.1, 6.3], "r²SCAN+rVV10": [-0.57, 1.11, 2.9, 4.7, 6.0], "optB88-vdW": [-0.32, 1.24, 1.4, 3.5, 4.9], "RPBE": [0.07, 1.59, -2.3, 0.4, 2.3], "bonds_at_the_saddle": "C–C 1.92 Å", "log10_prefactor": 14.4}, {"step": "CHCHCHCHC* → CHCHC* + C2H2*", "rev-vdW-DF2": [-0.55, 0.79, 5.2, 6.6, 7.6], "r²SCAN+rVV10": [-0.65, 0.81, 5.0, 6.4, 7.4], "optB88-vdW": [-0.61, 0.78, 5.3, 6.7, 7.6], "RPBE": [-0.88, 0.73, 5.9, 7.2, 8.1], "bonds_at_the_saddle": "C–C 1.94 Å", "log10_prefactor": 13.6}, {"step": "CH2CHCH2* → CH2CCH2* + H*", "rev-vdW-DF2": [-0.14, 0.88, 5.3, 6.6, 7.5], "r²SCAN+rVV10": [-0.19, 0.92, 4.9, 6.2, 7.2], "optB88-vdW": [0.03, 1.03, 3.7, 5.3, 6.4], "RPBE": [0.24, 1.26, 1.2, 3.2, 4.7], "bonds_at_the_saddle": "C–H 1.67 Å", "log10_prefactor": 14.3}, {"step": "CH2CCH2* → CH2CCH2(g)", "rev-vdW-DF2": [3.04, 3.04, -15.0, -9.3, -5.3], "r²SCAN+rVV10": [3.38, 3.38, -18.5, -12.2, -7.8], "optB88-vdW": [2.8, 2.8, -12.4, -7.1, -3.5], "RPBE": [1.86, 1.86, -2.4, 1.1, 3.6], "log10_prefactor": 17.5}, {"step": "CHCHC* → CHC* + CH*", "rev-vdW-DF2": [-0.34, 0.89, 4.5, 6.1, 7.2], "r²SCAN+rVV10": [-0.42, 0.95, 3.9, 5.5, 6.7], "optB88-vdW": [-0.24, 1.05, 2.9, 4.7, 6.0], "RPBE": [-0.14, 1.14, 2.0, 3.9, 5.4], "bonds_at_the_saddle": "C–C 1.87 Å", "log10_prefactor": 13.9}, {"step": "C2H2* → CHC* + H*", "rev-vdW-DF2": [-0.31, 0.71, 7.3, 8.4, 9.2], "r²SCAN+rVV10": [-0.37, 0.75, 6.9, 8.1, 8.9], "optB88-vdW": [-0.28, 0.79, 6.4, 7.7, 8.6], "RPBE": [-0.19, 0.89, 5.4, 6.8, 7.9], "bonds_at_the_saddle": "C–H 1.55 Å", "log10_prefactor": 14.6}, {"step": "CHC* → C2* + H*", "times": "2", "rev-vdW-DF2": [-0.21, 0.73, 6.6, 7.7, 8.6], "r²SCAN+rVV10": [-0.31, 0.73, 6.5, 7.7, 8.5], "optB88-vdW": [-0.24, 0.76, 6.2, 7.4, 8.3], "RPBE": [-0.24, 0.77, 6.1, 7.3, 8.2], "bonds_at_the_saddle": "C–H 1.43 Å", "log10_prefactor": 14.1}, {"step": "CO* → CO(g)", "times": "2", "rev-vdW-DF2": [2.23, 2.23, -7.3, -3.2, -0.4], "r²SCAN+rVV10": [2.42, 2.42, -9.3, -4.9, -1.8], "optB88-vdW": [2.12, 2.12, -6.1, -2.3, 0.4], "RPBE": [1.59, 1.59, -0.5, 2.4, 4.4], "log10_prefactor": 16.4}, {"step": "CH* → C* + H*", "rev-vdW-DF2": [-0.18, 0.76, 6.0, 7.2, 8.1], "r²SCAN+rVV10": [-0.26, 0.78, 5.8, 7.1, 8.0], "optB88-vdW": [-0.19, 0.8, 5.6, 6.9, 7.9], "RPBE": [-0.2, 0.76, 6.0, 7.2, 8.1], "bonds_at_the_saddle": "C–H 1.55 Å", "log10_prefactor": 13.9}, {"step": "2 H* → H2*", "times": "3", "rev-vdW-DF2": [1.09, 1.13, 1.6, 3.8, 5.3], "r²SCAN+rVV10": [1.22, 1.23, 0.1, 2.6, 4.3], "optB88-vdW": [1.1, 1.15, 1.4, 3.6, 5.1], "RPBE": [1.1, 1.13, 1.5, 3.7, 5.2], "bonds_at_the_saddle": "H–H 1.11 Å", "log10_prefactor": 13.7}, {"step": "H2* → H2(g)", "times": "3", "rev-vdW-DF2": [0.44, 0.44, 10.3, 11.0, 11.5], "r²SCAN+rVV10": [0.57, 0.57, 8.9, 9.9, 10.5], "optB88-vdW": [0.41, 0.41, 10.6, 11.3, 11.8], "RPBE": [0.27, 0.27, 12.1, 12.5, 12.8], "log10_prefactor": 14.9}, {"step": "Mo* → Mo(s)", "reaction_energy_eV": {"rev-vdW-DF2": -0.52, "r²SCAN+rVV10": -0.58, "optB88-vdW": -0.5, "RPBE": -0.5}}]}, {"dose": "NH3", "sum": "5 NH3(g) + 2 C2* + C* → 5 HCN(g) + 5 H2(g)", "steps": [{"step": "NH3(g) → NH3*", "times": "5", "rev-vdW-DF2": [-1.19, 0.0, 5.3, 5.2, 5.2], "r²SCAN+rVV10": [-1.3, 0.0, 5.3, 5.2, 5.2], "optB88-vdW": [-1.19, 0.0, 5.3, 5.2, 5.2], "RPBE": [-0.76, 0.0, 5.3, 5.2, 5.2]}, {"step": "C2* → 2 C*", "times": "2", "rev-vdW-DF2": [0.3, 1.63, -3.6, -0.7, 1.4], "r²SCAN+rVV10": [0.34, 1.74, -4.8, -1.6, 0.6], "optB88-vdW": [0.32, 1.66, -3.9, -0.9, 1.2], "RPBE": [0.36, 1.64, -3.7, -0.7, 1.4], "bonds_at_the_saddle": "C–C 1.97 Å", "log10_prefactor": 13.6}, {"step": "NH3* → NH2* + H*", "times": "5", "rev-vdW-DF2": [-1.3, 0.65, 6.8, 7.7, 8.4], "r²SCAN+rVV10": [-1.47, 0.62, 7.0, 7.9, 8.5], "optB88-vdW": [-1.31, 0.68, 6.4, 7.4, 8.1], "RPBE": [-1.24, 0.74, 5.8, 6.9, 7.6], "bonds_at_the_saddle": "N–H 1.37 Å", "log10_prefactor": 13.4}, {"step": "NH2* → NH* + H*", "times": "5", "rev-vdW-DF2": [-0.4, 1.03, 3.7, 5.3, 6.4], "r²SCAN+rVV10": [-0.48, 1.09, 3.0, 4.7, 5.9], "optB88-vdW": [-0.38, 1.11, 2.7, 4.5, 5.8], "RPBE": [-0.27, 1.25, 1.3, 3.4, 4.8], "bonds_at_the_saddle": "N–H 1.34 Å", "log10_prefactor": 14.3}, {"step": "NH* → H* + N*", "times": "5", "rev-vdW-DF2": [-0.26, 0.97, 4.3, 5.8, 6.9], "r²SCAN+rVV10": [-0.31, 1.05, 3.4, 5.1, 6.3], "optB88-vdW": [-0.27, 1.03, 3.6, 5.3, 6.5], "RPBE": [-0.29, 1.04, 3.6, 5.2, 6.4], "bonds_at_the_saddle": "N–H 1.43 Å", "log10_prefactor": 14.4}, {"step": "C* + N* → CN*", "times": "5", "rev-vdW-DF2": [0.22, 1.32, -1.1, 1.4, 3.1], "r²SCAN+rVV10": [0.23, 1.45, -2.4, 0.3, 2.2], "optB88-vdW": [0.23, 1.33, -1.1, 1.4, 3.1], "RPBE": [0.24, 1.38, -1.7, 0.9, 2.7], "bonds_at_the_saddle": "C–N 2.05 Å", "log10_prefactor": 13.0}, {"step": "CN* + H* → HCN*", "times": "5", "rev-vdW-DF2": [0.42, 0.97, 2.9, 4.7, 5.9], "r²SCAN+rVV10": [0.51, 1.06, 1.9, 3.9, 5.2], "optB88-vdW": [0.43, 1.03, 2.2, 4.1, 5.4], "RPBE": [0.35, 1.03, 2.2, 4.1, 5.4], "bonds_at_the_saddle": "C–H 1.46 Å", "log10_prefactor": 13.2}, {"step": "HCN* → HCN(g)", "times": "5", "rev-vdW-DF2": [3.2, 3.2, -16.6, -10.7, -6.6], "r²SCAN+rVV10": [3.5, 3.5, -19.8, -13.4, -8.9], "optB88-vdW": [3.05, 3.05, -15.0, -9.4, -5.5], "RPBE": [2.45, 2.45, -8.6, -4.1, -1.0], "log10_prefactor": 17.4}, {"step": "2 H* → H2*", "times": "5", "values": "as above"}, {"step": "H2* → H2(g)", "times": "5", "values": "as above"}]}]}, "competing_reactions": {"fastest_steps_of_each_reactant_and_ligand": {"Mo(CH2CHCH2)Cp(CO)2*": [{"step": "Mo(CH2CHCH2)Cp(CO)2* → Mo(CH2CHCH2)Cp(CO)* + CO*", "rev-vdW-DF2": [-0.7, 0.5, 8.3, 9.2, 9.9], "r²SCAN+rVV10": [-0.9, 0.5, 8.2, 9.1, 9.8], "optB88-vdW": [-0.75, 0.46, 8.7, 9.5, 10.1], "RPBE": [-1.03, 0.37, 9.6, 10.3, 10.8], "bonds_at_the_saddle": "Mo–C 3.07 Å", "log10_prefactor": 13.6}, {"step": "Mo(CH2CHCH2)Cp(CO)2* → Mo(CH2CHCH2)(CO)2* + (Cp)*", "rev-vdW-DF2": [-1.44, 0.53, 8.3, 9.2, 9.8], "r²SCAN+rVV10": [-1.68, 0.59, 7.6, 8.6, 9.3], "optB88-vdW": [-1.57, 0.51, 8.4, 9.3, 9.9], "RPBE": [-2.06, 0.44, 9.2, 9.9, 10.5], "bonds_at_the_saddle": "Mo–C 3.49 Å", "log10_prefactor": 13.8}, {"step": "Mo(CH2CHCH2)Cp(CO)2* → MoCp(CO)2* + CH2CHCH2*", "values": "as above"}, {"step": "Mo(CH2CHCH2)Cp(CO)2* → Mo(CH2CHCH2)Cp(CO)2(g)", "rev-vdW-DF2": [5.69, 5.69, -42.1, -31.1, -23.4], "r²SCAN+rVV10": [6.36, 6.36, -49.2, -37.0, -28.5], "optB88-vdW": [5.18, 5.18, -36.7, -26.6, -19.6], "RPBE": [2.35, 2.35, -6.6, -1.8, 1.5], "log10_prefactor": 18.9}], "NH3*": [{"step": "NH3* + N* → NH2* + NH*", "rev-vdW-DF2": [-1.04, 0.44, 8.8, 9.3, 9.7], "r²SCAN+rVV10": [-1.16, 0.51, 8.0, 8.6, 9.1], "optB88-vdW": [-1.04, 0.46, 8.6, 9.1, 9.6], "RPBE": [-0.95, 0.64, 6.7, 7.6, 8.2], "bonds_at_the_saddle": "N–H 1.26 Å, N–H 1.36 Å", "log10_prefactor": 13.2}, {"step": "NH3* → NH2* + H*", "values": "as above"}, {"step": "NH3* + O* → NH2* + OH*", "rev-vdW-DF2": [-0.52, 0.64, 6.6, 7.5, 8.2], "r²SCAN+rVV10": [-0.62, 0.62, 6.8, 7.7, 8.4], "optB88-vdW": [-0.53, 0.67, 6.3, 7.3, 8.0], "RPBE": [-0.58, 0.61, 7.0, 7.8, 8.5], "bonds_at_the_saddle": "N–H 1.37 Å, H–O 1.25 Å", "log10_prefactor": 13.2}, {"step": "NH3* → NH3(g)", "rev-vdW-DF2": [1.19, 1.19, 3.4, 5.4, 6.7], "r²SCAN+rVV10": [1.3, 1.3, 2.2, 4.4, 5.9], "optB88-vdW": [1.19, 1.19, 3.4, 5.3, 6.7], "RPBE": [0.76, 0.76, 7.9, 9.1, 9.9], "log10_prefactor": 15.8}], "CH2CHCH2*": [{"step": "CH2CHCH2* → CH2CCH2* + H*", "values": "as above"}], "(Cp)*": [{"step": "(Cp)* → cyclo[CCHCHCHCH]* + H*", "rev-vdW-DF2": [-0.28, 0.66, 6.9, 8.0, 8.7], "r²SCAN+rVV10": [-0.35, 0.7, 6.6, 7.7, 8.4], "optB88-vdW": [-0.29, 0.69, 6.7, 7.7, 8.5], "RPBE": [-0.28, 0.68, 6.7, 7.8, 8.6], "bonds_at_the_saddle": "C–H 1.63 Å", "log10_prefactor": 13.8}], "CO*": [{"step": "CO* → C* + O*", "rev-vdW-DF2": [-1.35, 0.55, 7.0, 7.9, 8.6], "r²SCAN+rVV10": [-1.5, 0.56, 6.8, 7.8, 8.5], "optB88-vdW": [-1.36, 0.54, 7.1, 8.0, 8.7], "RPBE": [-1.21, 0.62, 6.2, 7.3, 8.1], "bonds_at_the_saddle": "C–O 1.81 Å", "log10_prefactor": 12.8}, {"step": "CO* → CO(g)", "values": "as above"}]}, "the_precursor_alone": {"about": "One dose and purge of the precursor on the clean face at 400 °C, in rev-vdW-DF2's simulation.", "gases_given_off_less_taken_up_per_nm2": {"H2(g)": 5.9, "CO(g)": 2.3, "Mo(CH2CHCH2)Cp(CO)2(g)": -1.4, "CH2CCH2(g)": 0.49}, "left_on_each_nm2": {"C*": 4.4, "C2*": 2.9, "O*": 0.51}, "one_of_its_routes": "Mo(CH2CHCH2)Cp(CO)2(g) → Mo(s) + CH2CCH2(g) + 2 CO(g) + 3 H2(g) + 2 C2* + C*", "steps": [{"step": "Mo(CH2CHCH2)Cp(CO)2(g) → Mo(CH2CHCH2)Cp(CO)2*", "values": "as above"}, {"step": "Mo(CH2CHCH2)Cp(CO)2* → Mo(CH2CHCH2)(CO)2* + (Cp)*", "values": "as above"}, {"step": "Mo(CH2CHCH2)(CO)2* → Mo(CH2CHCH2)(CO)* + CO*", "rev-vdW-DF2": [-0.01, 0.52, 7.4, 8.3, 8.9], "r²SCAN+rVV10": [0.0, 0.53, 7.2, 8.2, 8.8], "optB88-vdW": [-0.02, 0.57, 6.8, 7.8, 8.5], "RPBE": [-0.06, 0.6, 6.5, 7.5, 8.3], "bonds_at_the_saddle": "Mo–C 3.05 Å", "log10_prefactor": 12.8}, {"step": "Mo(CH2CHCH2)(CO)* → Mo(CO)* + CH2CHCH2*", "rev-vdW-DF2": [0.13, 0.57, 6.6, 7.6, 8.4], "r²SCAN+rVV10": [0.14, 0.59, 6.4, 7.5, 8.2], "optB88-vdW": [0.14, 0.64, 5.8, 7.0, 7.8], "RPBE": [0.15, 0.75, 4.7, 6.1, 7.0], "bonds_at_the_saddle": "Mo–C 3.17 Å", "log10_prefactor": 12.6}, {"step": "(Cp)* → cyclo[CCHCHCHCH]* + H*", "values": "as above"}, {"step": "cyclo[CCHCHCHCH]* → CHCHCHCHC*", "values": "as above"}, {"step": "CHCHCHCHC* → CHCHC* + C2H2*", "values": "as above"}, {"step": "CH2CHCH2* → CH2CCH2* + H*", "values": "as above"}, {"step": "CH2CCH2* → CH2CCH2(g)", "values": "as above"}, {"step": "CHCHC* → CHC* + CH*", "values": "as above"}, {"step": "Mo(CO)* → Mo* + CO*", "rev-vdW-DF2": [0.22, 0.49, 8.0, 9.0, 9.7], "r²SCAN+rVV10": [0.35, 0.66, 6.2, 7.5, 8.4], "optB88-vdW": [0.16, 0.35, 9.5, 10.2, 10.7], "RPBE": [0.07, 0.07, 12.4, 12.6, 12.8], "bonds_at_the_saddle": "Mo–C 2.79 Å", "log10_prefactor": 13.3}, {"step": "C2H2* → CHC* + H*", "values": "as above"}, {"step": "CHC* → C2* + H*", "times": "2", "values": "as above"}, {"step": "CO* → CO(g)", "times": "2", "values": "as above"}, {"step": "CH* → C* + H*", "values": "as above"}, {"step": "2 H* → H2*", "times": "3", "values": "as above"}, {"step": "H2* → H2(g)", "times": "3", "values": "as above"}, {"step": "Mo* → Mo(s)", "values": "as above"}]}, "by_thermodynamics": {"about": "Each reactant's most favourable overall reaction by itself or with the film, whatever its rate, among the calculated solids and this network's gases, by rev-vdW-DF2's free energy at 300 °C.", "Mo(CH2CHCH2)Cp(CO)2": {"reaction": "20 Mo(s) + Mo(CH2CHCH2)Cp(CO)2(g) → 10 Mo2C(s) + MoO2(s) + 5 H2(g)", "electronic energy, and free energy at 200, 300 and 400 °C with each gas at 1 bar, in eV": {"rev-vdW-DF2": [-9.21, -12.23, -12.58, -12.96], "r²SCAN+rVV10": [-8.45, -11.48, -11.83, -12.21], "optB88-vdW": [-8.87, -11.89, -12.24, -12.62], "RPBE": [-5.31, -8.34, -8.69, -9.06]}, "agreement": "The functionals agree on the sign at 300 °C, where they differ by up to 3.89 eV, or 34% of its mean size."}, "NH3": {"reaction": "2 Mo(s) + NH3(g) → Mo2N(s) + 3/2 H2(g)", "electronic energy, and free energy at 200, 300 and 400 °C with each gas at 1 bar, in eV": {"rev-vdW-DF2": [-0.29, -0.78, -0.82, -0.86], "r²SCAN+rVV10": [-0.12, -0.61, -0.64, -0.69], "optB88-vdW": [-0.35, -0.84, -0.88, -0.92], "RPBE": [0.37, -0.12, -0.16, -0.2]}, "agreement": "The functionals agree on the sign at 300 °C, where they differ by up to 0.72 eV, or 115% of its mean size."}}, "decomposition_in_the_gas": {"method": "Single points in Gaussian bases in our DFT code, on PBE0-D3(BJ) structures, for the single steps that a search with the learned potential OrbMol-v2 found likeliest. Saddles have transition-state theory's rates, and bonds that break without one a ceiling, from rejoining at every collision. The rates are for 10 Pa of the vapour in 100 Pa of N2, and are forward ones alone, so less is lost where the products rejoin. Surfaces, chains and routes of several steps aren't counted, and can be far faster. Against 5 measured rates of silanes' and aluminium alkyls' eliminations at high pressure, the rates were off by a mean factor of 18.1 in ωB97M-V, 19.8 in PBE0-D3(BJ) and 86.0 in r²SCAN-D4. As free-energy barriers, in ωB97M-V, 8 differences between them of over 0.2 eV (0.68 on average) were 29% off, and 100% had the right sign. So ωB97M-V missed our pass mark (tenfold, with differences under 50% off and 85% right in sign). No transition metal's rate was checked, nor the slowing at low pressure. These rates aren't in the simulation.", "Mo(CH2CHCH2)Cp(CO)2": {"fastest_at_400_°C": "Mo(CH2CHCH2)Cp(CO)2 → Mo(CH2CHCH2)Cp(CO) + CO", "log10 of a ceiling on the calculated channels' forward rate per second at 200, 300 and 400 °C": {"ωB97M-V": [-2.1, 1.5, 4.0], "PBE0-D3(BJ)": [-6.0, -1.7, 1.3], "r²SCAN-D4": [-6.8, -2.4, 0.7], "ωB97M(2)": [-4.1, -0.2, 2.6], "CCSD(T)": [-3.4, 0.4, 3.1]}}, "NH3": {"fastest_at_400_°C": "NH3 → NH2 + H", "log10 of a ceiling on the calculated channels' forward rate per second at 200, 300 and 400 °C": {"ωB97M-V": [-38.2, -29.6, -23.6], "PBE0-D3(BJ)": [-36.8, -28.6, -22.7], "r²SCAN-D4": [-36.3, -28.1, -22.3], "ωB97M(2)": [-38.4, -29.8, -23.8], "CCSD(T)": [-37.9, -29.4, -23.5]}}}}, "simulated_growth": {"about": "Simulated every 25 °C. Growth is the metal's atoms a nm² in the last cycle, and counts from 0.15. It's unlimited, as in chemical vapour deposition, if it's over 30 or if a dose of the precursor by itself still deposits over a quarter as much after 200 to 1,900 s of it, on the shared steps, which lack any traps or routes that this cycle's add. That deposit may then still be changing, by tenfold or more. What one reactant deposits otherwise is named at about that share, and etching is a net loss of the metal. Such rates assume an endless supply of gas. Self-limited growth needn't be saturated, since the cycle may clear the residues that stop a reactant by itself. A window is where growth is self-limited, the metal's share of the deposit is within 9 at.% of the film's, the precursor doesn't go on depositing with its residues, and no foreign solid is named. One is named only if it's favoured at the end of every dose (in unlimited growth, of the precursor's), among the elements and the incomplete set of compounds, nearly all binary, that were calculated. The face also has to hold over one atom a nm² of each of its foreign elements, even if only in whole ligands, so a solid may be favoured within a window too. Of several, the one that gains most for each of its atoms is named, though another may be more stable. All four functionals put every checked deposition from a halide, a carbonyl or RuO4 too far uphill, by about half of its enthalpy's mean size, so a lack of growth, or etching, may be false even where they agree.", "doubt": "In the model all sites are alike, and each fragment and top has the best place that was found, so on this face every site can act as the step's edge, and the terraces have no paths of their own. As the precursor lands, a ligand already lets go of much of its hold on the metal, so its binding includes that, and its first barriers aren't those of the whole molecule. Whether a search finds such a form is partly chance, and can make similar precursors' binding differ by over 2 eV. The precursor's carbon has no sink in the model's main runs, so any that stays shuts the face, and limits the growth by assumption. A lack of deposition by the precursor alone, or a window's upper end, is therefore no sign that it's stable. In the other limit, if its carbon can also become graphite with no barrier, which may be too easy, the precursor alone first goes on depositing at 150 °C in rev-vdW-DF2. Only bare C atoms and chains become graphite, so any other fragments can jam the face, and delay that by over 100 K. Near or below the simulated amounts of C* and N*, DFT's layers rebuild the face or react, so their saturation is unsure, and a real face may go on reacting.", "rev-vdW-DF2": {"outcomes": {"50 to 550 °C": "no growth of Mo, with solid C favoured", "575 to 600 °C": "self-limited growth, with solid C favoured", "625 to 650 °C": "self-limited growth, with solid MoC favoured"}, "°C": [100, 150, 200, 250, 300, 350, 400], "Mo in a cycle": [0, 0, 0, 0, 0, 0, 0], "Mo from the precursor alone, with no sink for its carbon": [0, 0, 0, 0, 0, 0, 0], "Mo from the precursor alone, if its residues can form solids, and its carbon graphite, with no barrier": [0, 0.82, 0.11, 0.025, 0.89], "C left in broken ligands by its first dose": [6.2, 15, 14, 13, 11, 10, 10], "at_400_°C_where_the_cycles_give_no_growth": {"left_on_each_nm2": {"N*": 7.5, "C2*": 4.7, "C*": 2.7}, "most_limiting_step": "HCN* → HCN(g), in the dose and purge of NH3. Its barrier on the bare face is 3.20 eV. Made ten times faster both ways, it raises the growth a few cycles later from 0.0033 to 0.024, the most of 22 tried that pile up no residue. Over the last 20 of 200 more cycles the mean growth is 0.024 with that haste, and 0.0033 without."}}, "r²SCAN+rVV10": {"outcomes": {"50 to 575 °C": "no growth of Mo, with solid C favoured", "600 to 625 °C": "self-limited growth, with solid C favoured", "650 °C": "self-limited growth, with solid MoC favoured"}, "°C": [100, 150, 200, 250, 300, 350, 400], "Mo in a cycle": [0, 0, 0, 0, 0, 0, 0], "Mo from the precursor alone, with no sink for its carbon": [0.017, 0, 0, 0, 0, 0, 0], "Mo from the precursor alone, if its residues can form solids, and its carbon graphite, with no barrier": [0.0068, 1.8, 1.7, 0.14, 0.12], "C left in broken ligands by its first dose": [12, 14, 14, 12, 11, 11], "at_400_°C_where_the_cycles_give_no_growth": {"left_on_each_nm2": {"N*": 7.7, "C*": 0.92}, "most_limiting_step": "HCN* → HCN(g), in the dose and purge of NH3. Its barrier on the bare face is 3.50 eV. Made ten times faster both ways, it raises the growth a few cycles later from 0.0024 to 0.017, the most of 21 tried that pile up no residue. Over the last 20 of 200 more cycles the mean growth is 0.017 with that haste, and 0.0024 without."}}, "optB88-vdW": {"outcomes": {"50 to 550 °C": "no growth of Mo, with solid C favoured", "575 to 600 °C": "self-limited growth, with solid C favoured", "625 to 650 °C": "self-limited growth, with solid MoC favoured"}, "°C": [100, 150, 200, 250, 300, 350, 400], "Mo in a cycle": [0, 0, 0, 0, 0, 0, 0.0086], "Mo from the precursor alone, with no sink for its carbon": [0.0083, 0, 0, 0, 0, 0, 0], "Mo from the precursor alone, if its residues can form solids, and its carbon graphite, with no barrier": [0.01, 0.49, 0.028, 0.024, 0.79], "C left in broken ligands by its first dose": [15, 15, 12, 11, 10, 9.9], "at_400_°C_where_the_cycles_give_no_growth": {"left_on_each_nm2": {"N*": 7.4, "C2*": 5.1}, "most_limiting_step": "HCN* → HCN(g), in the dose and purge of NH3. Its barrier on the bare face is 3.05 eV. Made ten times faster both ways, it raises the growth a few cycles later from 0.0086 to 0.045, the most of 21 tried that pile up no residue. Over the last 20 of 200 more cycles the mean growth is 0.045 with that haste, and 0.0086 without."}}, "RPBE": {"outcomes": {"50 to 150 °C": "no growth of Mo, with solid Mo2C favoured", "175 to 425 °C": "no growth of Mo, with solid C favoured", "450 to 650 °C": "no growth of Mo, with solid Mo2C favoured"}, "°C": [100, 150, 200, 250, 300, 350, 400], "Mo in a cycle": [0, 0, 0, 0, 0, 0, 0], "Mo from the precursor alone, with no sink for its carbon": [0, 0, 0, 0, 0.012, 0, 0], "Mo from the precursor alone, if its residues can form solids, and its carbon graphite, with no barrier": [0, 0, 0, 18, 15], "C left in broken ligands by its first dose": [7.1, 9.0, 8.7], "at_400_°C_where_the_cycles_give_no_growth": {"left_on_each_nm2": {"N*": 5.4, "C*": 4.0, "C2*": 3.1}, "most_limiting_step": "HCN* → HCN(g), in the dose and purge of NH3. Its barrier on the bare face is 2.45 eV. Made ten times faster both ways, it raises the growth a few cycles later from 0.00034 to 0.0015, the most of 18 tried that pile up no residue. Over the last 20 of 200 more cycles the mean growth is 0.002 with that haste, and 0.00034 without."}}, "rev-vdW-DF2, if every adsorbate crowds every other": {"50 to 650 °C": "no growth of Mo, with solid C favoured"}}, "one_simulated_cycle": {"about": "Cycle 4 of rev-vdW-DF2's simulation at 575 °C, on each nm². Only the largest amounts are given.", "doses": [{"dose": "Mo(CH2CHCH2)Cp(CO)2", "gases_given_off_less_taken_up": {"H2(g)": 0.47, "CO(g)": 0.31, "Mo(CH2CHCH2)Cp(CO)2(g)": -0.16, "CH2CCH2(g)": 0.16, "N2(g)": 0.0094}, "left_after_its_purge": {"N*": 5.4, "C2*": 4.1, "C*": 3.4}}, {"dose": "NH3", "gases_given_off_less_taken_up": {"H2(g)": 17000, "NH3(g)": -11000, "N2(g)": 5700, "HCN(g)": 0.78}, "left_after_its_purge": {"N*": 5.5, "C*": 4.2, "C2*": 3.3}}]}, "simulated_window_up_to_400_°C": {"rev-vdW-DF2": "none", "r²SCAN+rVV10": "none", "optB88-vdW": "none", "RPBE": "none", "agreement": "No functional has one.", "rev-vdW-DF2, if every adsorbate crowds every other": "none"}}